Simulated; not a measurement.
{"material": "amorphous ZrO₂", "defect": "Pb in place of Zr", "method": "These results are calculated by density functional theory, in the hybrid HSE06 unless a key names another functional. The film is modelled by 6 periodic cells, with no surface, which were chosen from 12 for a low energy and a wide gap. First the learned potential PET-MAD-S 1.6 quenched them from the melt at about 70 K/ps, with springs to keep hot anions from pairing. r²SCAN then aged each by keeping whichever of over 100 local disturbances lowered it, and r²SCAN+rVV10 relaxed it to zero stress. Plain r²SCAN then relaxed its atoms once more. Each site is a random Zr atom of a cell. The film only relaxes about the defect, and isn't melted or annealed with it, so an impurity that was there during growth may be bonded otherwise. Our plane-wave PAW DFT code relaxed each charge at fixed volume and spin, first in r²SCAN (500 eV) from distorted starts and from the neighbouring charges' structures, and then in HSE06 (450 eV) from the best of those, at Γ. Spin–orbit coupling and zero-point motion are left out. Charged cells have Kumagai and Oba's correction, and vertical levels that of Gake et al., both in our own code, with the film's dielectric constants from perturbation theory in r²SCAN, at Γ in one to three of its cells.", "known_error": "In our tests, mostly on vacancies, H and main-group guests in oxides and nitrides, a site's thermodynamic level in HSE06 moved by 0.05 eV in VASP at the same structures (root mean square), by 0.2 in a cell four times as large, and by 0.2 with 60% more starts, which moved a mean of six sites by 0.1. Most hardly moved, and a few by 1 eV or more. Those starts moved HSE06's vertical levels by 0.4 eV, and formation energies in both HSE06 and r²SCAN by 0.2, apart from two sites in Si₃N₄. Where we compared them, HSE06's gaps of such cells lay from about 1.5 eV under measured ones (SiO₂ and AlN) to about 1 over (Nb₂O₅), so whether a level near an edge is in a real film's gap isn't settled.", "check_against_measurements": "In HSE06, eleven vertical levels in amorphous oxides were 0.9 eV from measured absorption, photoemission and detrapping energies (root mean square), which misses our bar of 0.6, though an absorption also has the attraction that these leave out. The error in a change was 1.2 eV, against 2.1 for predicting none. HSE06's thermodynamic levels in two silicate glasses failed against redox potentials in melts: under 80% of pairs were in order, and changes were worse than predicting none. A melt compensates each charge and these cells don't, and the errors follow the defect's charge, by about 1 eV for each unit.", "definitions": "A level is the Fermi level at which two relaxed charges are equal in energy, whatever barrier lies between them. A vertical level keeps the atoms of its first charge, and has no attraction between electron and hole. Each method's edges are its own highest filled and lowest empty levels of the same cell with nothing added. They can be tail states, and they and the film's own traps can lie on the miscoordinated atoms that a fast quench leaves. U is the level at which a charge gains an electron less that at which it loses one. It is given only at sites where every carrier is on or beside the defect, and the spin on the Pb changes in both steps with no bond between anions made or broken, so its mean needn't be the difference of the mean levels. A carrier counts as spread if under about half of it lies in a sphere of 15 atoms' volume. So small a cell can't hold a shallow, hydrogen-like state. A state with no unpaired electron is spin-restricted. Each method has its own state of each charge, which is the lowest that it found, except that one with a spread carrier has to be 0.7 eV lower to count, and one with a carrier trapped elsewhere 0.5 eV. Charges that weren't tried can be lower, as the film itself can trap further carriers. A bond is any contact within 0.45 Å of the covalent radii's sum that no third atom bridges at over 80°. Formation energies have the Fermi level at the method's own valence edge, and exchange atoms with fcc Pb and ω-Zr. They leave out what the glass itself gained, where undoing the defect shows a gain. If the Pb held all the change, its formal valence would be the charge plus 4.", "charges_tried": ["+1", "0", "−1", "−2"], "sites": 6, "levels": [{"charges": "+1/0", "above_valence_edge_in_hse06_ev": {"mean": 0.93, "standard_deviation": 0.2, "sites": 6}, "below_conduction_edge_in_hse06_ev": {"mean": 4.28, "standard_deviation": 0.23, "sites": 6}, "above_valence_edge_by_site_in_hse06_ev": [1.02, 1.08, 1.04, 0.9, 0.55, 0.97], "above_valence_edge_where_all_carriers_are_on_or_beside_the_defect_in_hse06_ev": {"mean": 0.78, "standard_deviation": 0.34, "sites": 2}, "above_valence_edge_in_r2scan_ev": {"mean": 0.3, "standard_deviation": 0.07, "sites": 6}, "notes_on_hse06": ["At 4 of the 6 sites a carrier lies mainly on the film's atoms beyond the defect's first neighbours at charge +1, in a trap that the film has anyway or that the defect made.", "At 2 of the 6 sites the spin changes on the atoms beside the Pb, and hardly on the Pb itself."]}, {"charges": "0/−1", "above_valence_edge_in_hse06_ev": {"mean": 3.03, "standard_deviation": 0.29, "sites": 6}, "below_conduction_edge_in_hse06_ev": {"mean": 2.18, "standard_deviation": 0.23, "sites": 6}, "above_valence_edge_by_site_in_hse06_ev": [2.93, 3.03, 3.08, 2.58, 3.09, 3.47], "above_valence_edge_in_r2scan_ev": {"mean": 2.22, "standard_deviation": 0.29, "sites": 6}}, {"charges": "−1/−2", "above_valence_edge_in_hse06_ev": {"mean": 2.43, "standard_deviation": 0.2, "sites": 6}, "below_conduction_edge_in_hse06_ev": {"mean": 2.77, "standard_deviation": 0.2, "sites": 6}, "above_valence_edge_by_site_in_hse06_ev": [2.27, 2.43, 2.52, 2.19, 2.43, 2.76], "above_valence_edge_in_r2scan_ev": {"mean": 1.71, "standard_deviation": 0.16, "sites": 6}}, {"charges": "0/−2", "above_valence_edge_in_hse06_ev": {"mean": 2.73, "standard_deviation": 0.24, "sites": 6}, "below_conduction_edge_in_hse06_ev": {"mean": 2.48, "standard_deviation": 0.21, "sites": 6}, "above_valence_edge_by_site_in_hse06_ev": [2.6, 2.73, 2.8, 2.38, 2.76, 3.12], "above_valence_edge_in_r2scan_ev": {"mean": 1.97, "standard_deviation": 0.21, "sites": 6}}], "vertical_levels": [{"from_charge": "+1", "to_charge": "0", "above_valence_edge_in_hse06_ev": {"mean": 2.23, "standard_deviation": 0.48, "sites": 2}, "below_conduction_edge_in_hse06_ev": {"mean": 3.04, "standard_deviation": 0.46, "sites": 2}, "above_valence_edge_by_site_in_hse06_ev": [2.57, null, null, null, 1.89, null], "notes_on_hse06": ["At 4 of the 6 sites there is no value, as a carrier lay away from the defect, the orbital nearest the gap wasn't the defect's, the changed state wasn't found on it, or a calculation failed. The mean leaves such sites out."]}, {"from_charge": "0", "to_charge": "+1", "above_valence_edge_in_hse06_ev": {"mean": -0.14, "sites": 1}, "below_conduction_edge_in_hse06_ev": {"mean": 5.42, "sites": 1}, "above_valence_edge_by_site_in_hse06_ev": [-0.14, null, null, null, null, null], "notes_on_hse06": ["At 1 of the 6 sites it lies within the valence band.", "At 5 of the 6 sites there is no value, as a carrier lay away from the defect, the orbital nearest the gap wasn't the defect's, the changed state wasn't found on it, or a calculation failed. The mean leaves such sites out."]}, {"from_charge": "0", "to_charge": "−1", "above_valence_edge_in_hse06_ev": {"mean": 4.3, "standard_deviation": 0.27, "sites": 6}, "below_conduction_edge_in_hse06_ev": {"mean": 0.91, "standard_deviation": 0.21, "sites": 6}, "above_valence_edge_by_site_in_hse06_ev": [4.22, 4.32, 4.2, 3.91, 4.44, 4.71]}, {"from_charge": "−1", "to_charge": "0", "above_valence_edge_in_hse06_ev": {"mean": 1.78, "standard_deviation": 0.26, "sites": 6}, "below_conduction_edge_in_hse06_ev": {"mean": 3.43, "standard_deviation": 0.24, "sites": 6}, "above_valence_edge_by_site_in_hse06_ev": [1.6, 1.78, 1.97, 1.42, 1.74, 2.15]}, {"from_charge": "−1", "to_charge": "−2", "above_valence_edge_in_hse06_ev": {"mean": 3.64, "standard_deviation": 0.26, "sites": 6}, "below_conduction_edge_in_hse06_ev": {"mean": 1.57, "standard_deviation": 0.23, "sites": 6}, "above_valence_edge_by_site_in_hse06_ev": [3.5, 3.62, 3.77, 3.23, 3.66, 4.02]}, {"from_charge": "−2", "to_charge": "−1", "above_valence_edge_in_hse06_ev": {"mean": 1.28, "standard_deviation": 0.13, "sites": 6}, "below_conduction_edge_in_hse06_ev": {"mean": 3.93, "standard_deviation": 0.18, "sites": 6}, "above_valence_edge_by_site_in_hse06_ev": [1.3, 1.17, 1.09, 1.27, 1.34, 1.47]}], "u_by_charge_in_hse06_ev": {"−1": {"mean": -0.6, "standard_deviation": 0.11, "sites": 6}}, "states_in_hse06": [{"charge": "+1", "sites_by_where_its_carriers_lie": {"some trapped elsewhere in the film": 4, "on or beside the defect": 2}, "sites_where_it_is_the_lowest_of_the_charges_tried_somewhere_in_the_gap": 6, "sites_by_unpaired_electrons": {"1": 6}, "sites_by_element_with_most_spin": {"O": 6}, "the_guests_spin_and_bonds_are_of": "the 2 of these sites with no carrier elsewhere", "spin_on_the_added_Pb_where_the_state_has_unpaired_electrons": {"mean": -0.01, "standard_deviation": 0.0, "sites": 2}, "bonds_of_the_added_Pb": {"O": {"mean_number": 6.0, "mean_length_angstrom": 2.17}}, "formation_energy_in_r2scan_ev": {"mean": 8.37, "standard_deviation": 0.17, "sites": 6}}, {"charge": "0", "sites_where_it_is_the_lowest_of_the_charges_tried_somewhere_in_the_gap": 6, "sites_by_unpaired_electrons": {"0": 6}, "bonds_of_the_added_Pb": {"O": {"mean_number": 6.5, "mean_length_angstrom": 2.19}}, "formation_energy_in_r2scan_ev": {"mean": 8.67, "standard_deviation": 0.2, "sites": 6}}, {"charge": "−1", "sites_by_where_its_carriers_lie": {"on or beside the defect": 6}, "sites_where_it_is_the_lowest_of_the_charges_tried_somewhere_in_the_gap": 0, "sites_by_unpaired_electrons": {"1": 6}, "sites_by_element_with_most_spin": {"Pb": 6}, "spin_on_the_added_Pb_where_the_state_has_unpaired_electrons": {"mean": 0.31, "standard_deviation": 0.01, "sites": 6}, "bonds_of_the_added_Pb": {"O": {"mean_number": 6.3, "mean_length_angstrom": 2.32}}, "formation_energy_in_r2scan_ev": {"mean": 10.9, "standard_deviation": 0.44, "sites": 6}}, {"charge": "−2", "sites_by_where_its_carriers_lie": {"on or beside the defect": 6}, "sites_where_it_is_the_lowest_of_the_charges_tried_somewhere_in_the_gap": 6, "sites_by_unpaired_electrons": {"0": 6}, "bonds_of_the_added_Pb": {"O": {"mean_number": 4.7, "mean_length_angstrom": 2.38}}, "formation_energy_in_r2scan_ev": {"mean": 12.61, "standard_deviation": 0.57, "sites": 6}}], "film": {"cells": 6, "atoms_in_a_cell": {"O": 72, "Zr": 36}, "atoms_of_all_its_cells_by_number_of_bonds_in_r2scan": {"O": {"2": 12, "3": 262, "4": 156, "5": 2}, "Zr": {"5": 6, "6": 79, "7": 109, "8": 21, "9": 1}}, "density_in_r2scan_rvv10_g_per_cm3": 5.51, "static_dielectric_constant_in_r2scan": 21.55, "electronic_dielectric_constant_in_r2scan": 4.72, "gap_in_hse06_ev": 5.21, "gap_in_r2scan_ev": 4.05, "cells_found_to_trap_one_hole_stably_with_nothing_added_in_hse06": "6 of 6", "level_of_that_hole_above_valence_edge_in_hse06_ev": {"mean": 0.97, "standard_deviation": 0.06, "sites": 6}, "cells_found_to_trap_one_electron_stably_with_nothing_added_in_hse06": "6 of 6", "level_of_that_electron_above_valence_edge_in_hse06_ev": {"mean": 4.61, "standard_deviation": 0.12, "sites": 6}}, "run_times": ["a batch of r²SCAN relaxations in our DFT code, 93 runs (108 atoms): 10 to 691 s each on 16 vCPUs (AMD EPYC, Intel Xeon).", "a batch of HSE06 relaxations in our DFT code, 40 runs (108 atoms): 35 to 1,272 s each on 16 vCPUs (AMD EPYC).", "a batch of HSE06 single points in our DFT code, 6 runs (108 atoms): 189 to 314 s each on 16 vCPUs (AMD EPYC)."]}